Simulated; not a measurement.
{"formula": "Y2NBr3", "space_group": "C2/m", "property": "band gap", "method": {"name": "HSE06, without phonons or spin–orbit coupling, but for the values that name the coupling", "program": "dft", "known_error": "In our tests on 150 semiconductors to which it gave 1 to 4 eV, HSE06 missed the measured gap by 0.3 eV on average, and was up to about 1 eV too narrow in ionic ones."}, "notes": ["Coordinates of k are in the reciprocal axes of the conventional cell."], "caution": "The crystal's structure or ground state is in some doubt; see the notes after the results.", "values": {"band_gap_eV": 2.83, "gap_type": "indirect", "valence_top_at": "zone-boundary point k = (0.5, 0.5, 0)", "conduction_bottom_at": "zone-boundary point k = (1, 0, 0)", "least_direct_gap_eV": 3.23, "least_direct_gap_at": "Γ", "band_gap_with_spin_orbit_eV": 2.83}, "structure": {"cell": {"a": 16.875, "b": 3.85, "c": 10.997, "beta": 121.34}, "sites": [["Y", "4i", 0.0806, 0, 0.4554], ["Y", "4i", 0.3661, 0, 0.2137], ["N", "4i", 0.0738, 0, 0.6539], ["Br", "4i", 0.1629, 0, 0.015], ["Br", "4i", 0.2752, 0, 0.3829], ["Br", "4i", 0.4517, 0, 0.761]], "relaxed_in": "r²SCAN+rVV10", "starting_structure": "a calculated one, made by putting other elements into a structure from the Materials Project or the Crystallography Open Database and relaxing it with the learned potential PET-OMat"}, "ground_state": {"method": "r²SCAN+rVV10", "program": "dft", "energy_above_hull_meV_per_atom": 9, "band_gap_eV": 2.11, "magnetic_order": "none"}, "notes_on_the_results": {"notes": ["Spin–orbit coupling doesn't change the gap in r²SCAN on this structure, and so is taken not to change HSE06's.", "The remaining notes are on the crystal's structure and ground state.", "The crystal lies 9 meV per atom above another structure of this formula, one built by analogy with a form of Gd₂NBr₃, in space group P-1."]}, "run_times": {"this_property": ["HSE06 single point with band energies (12 atoms, 36 k-points, bands at 5 k-points): 17 s on 16 vCPUs (AMD EPYC).", "r²SCAN single point, 2 runs (12 atoms): 11 s (36 k-points) and 23 s (144 k-points) on 4 vCPUs (Intel Xeon).", "r²SCAN single point with band energies (12 atoms, 36 k-points, bands at 60 k-points): 7 s on 16 vCPUs (AMD EPYC).", "r²SCAN single point with band energies (12 atoms, 36 k-points, bands at 32 k-points): 17 s on 4 vCPUs (Intel Xeon).", "r²SCAN+SOC single point with band energies (12 atoms, 36 k-points, with a search for the band edges over many further k-points): 8 s on 16 vCPUs (AMD EPYC).", "Together these used 12 vCPU-minutes.", "Of these, the runs added for a study of the band edges with spin–orbit coupling (methods run: r²SCAN, r²SCAN+SOC) used 7.4 vCPU-minutes.", "A calculation may also rest on runs that weren't added for it."]}}